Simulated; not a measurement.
{"fragment": "CH2CH(CH2)NC(CH2)NC(CH2)CH2", "formula": "C8H11N2", "face": "NiSi(010)", "about": "Part of a network of reactions for the thermal atomic layer deposition of NiSi on itself. The slab was cut from the crystal at rev-vdW-DF2's lattice (a = 5.156, b = 3.364, c = 5.600 Å), and is 6.7 Å thick, with its lowest 40% of atoms held and Ni and Si outermost. In rev-vdW-DF2 its surface energy is 16% above that of the lowest face that was tried, (111), at chemical potentials midway between those of the film's equilibria with its two neighbouring solids. In rev-vdW-DF2's tests of this slab with Cl, CO and an adatom, a finer k-mesh than the energies' moved an energy of adsorption by up to 0.01 eV (0.9%), a wider cell (where the site was the same) by 0.05 eV (3.9%), and more held layers by 0.03 eV (2.3%), where the percentages are of those energies' mean size. Large adsorbates in the wide cell also shift the top atoms sideways, by up to 0.5 Å, which those tests don't cover. ", "method": "Plane-wave PAW DFT. rev-vdW-DF2 made the structures and vibrations, from starts that learned potentials proposed, and r²SCAN+rVV10, optB88-vdW and RPBE are single points on those structures. optB88-vdW is close kin to rev-vdW-DF2, so their agreement shows little, and RPBE has no dispersion, so it binds large fragments too weakly. A star marks what is adsorbed. Each fragment is alone in its cell on a clean face, where a film that grows is crowded and rough. Energies are electronic, with no zero-point energy unless they say so. The slab is Ni60Si60, with its lowest 48 atoms held, in a cell of 1.73 nm² by 22.5 Å, with a dipole correction. Its k-mesh is 2×2 shifted for structures and 3×3 shifted for energies, which are extrapolated from a Gaussian smearing of 0.2 eV. Each energy had a search for lower electronic states. rev-vdW-DF2's also tested for a magnet, and the other methods have spin only where it found one. Free molecules and solids were relaxed in rev-vdW-DF2 too, in cells and meshes of their own, and each method has one cutoff for them and the slab. Atoms count as bonded within 1.22 times the sum of their covalent radii plus 0.1 Å, and hollows of different stacking aren't told apart. Wavenumbers are with the slab held still, so by the reduced mass the stretch of a bond to one of its atoms is too low, by up to about half where that atom is much the lighter.", "search": "The learned potential PET-MAD relaxed 112 starts, which were made by docking it at random sites. It then tried 96 changes to the lowest. Another learned potential relaxed 144 more starts. DFT relaxed 4 of the proposed structures.", "known_errors": ["Against 9 binding energies of H, O and small molecules on Ru, Rh and Ir, derived from measurements, the mean absolute error was 0.33 eV (29% of the mean size) in rev-vdW-DF2, 0.49 (43%) in r²SCAN+rVV10, 0.33 (29%) in optB88-vdW and 0.29 (25%) in RPBE. In rev-vdW-DF2, all of them were too strong. RPBE's error is mostly that of NH₃ and two alkanes, which it binds too weakly or not at all. In rev-vdW-DF2, 7 differences between them of over 0.2 eV (0.61 on average) were 25% off, and 100% had the right sign. So rev-vdW-DF2 missed our pass mark (0.2 eV and 25%, with differences under 50% off and 85% right in sign). Trends between faces are barely tested. No measured case had a halogen, a precursor or a large ligand, or was on Mo or a compound.", "A random 75 early fragments were searched again, about three times as hard and from another seed. In rev-vdW-DF2 that found a state over 0.1 eV lower (3% of a mean formation energy) in 6 of them, by at most 0.8 eV. The larger ones among them had had about 50 to 65 starts on PET-MAD, where later ones have 112."], "first_starts_that_became_something_else_on_PET-MAD": {"cyclo[CH(NC(CH2)(NC(CH2)2))CH2CH2]*": 12, "cyclo[C(CH2)CH2CH2CH(CH2)NC(CH2)N]*": 5, "cyclo[C(NC(CH2)2)CH2CH2CH(CH2)N]*": 5, "cyclo[CH(CH2)CH2N(C(CH2)(NC(CH2)2))]*": 4, "others": 20}, "formation_energy_eV": {"reaction": "8 CH4(g) + 2 NH3(g) → CH2CH(CH2)NC(CH2)NC(CH2)CH2* + 13.5 H2(g)", "rev-vdW-DF2": 6.22, "r²SCAN+rVV10": 6.87, "optB88-vdW": 6.16, "RPBE": 9.73, "range": "3.57 eV, 49% of their mean size (0.71 eV without RPBE)", "signs": "agree"}, "in_rev-vdW-DF2": {"bonded": "C to 1 Si (×2); C to 1 Ni (×3); N to 1 Si (×2)", "bonds_to_the_slab_Å": {"C1–Si(s)": [1.93], "C5–Ni(s)": [2.23], "N8–Si(s)": [1.81], "C10–Ni(s)": [2.21], "N13–Si(s)": [1.8], "C16–Si(s)": [1.92], "C19–Ni(s)": [2.02]}, "own_bonds_Å": {"C1–C4": 1.5, "C4–C5": 1.39, "C4–N8": 1.39, "N8–C9": 1.43, "C9–C10": 1.4, "C9–N13": 1.36, "N13–C14": 1.49, "C14–C16": 1.54, "C14–C19": 1.53}, "bader_charge_e": -2.79, "bader_charges_e": {"C1": -0.61, "C4": 0.39, "C5": -0.14, "N8": -1.43, "C9": 0.78, "C10": -0.14, "N13": -1.41, "C14": 0.33, "C16": -0.65, "C19": -0.2}, "work_function_eV": {"clean": 5.02, "with_it": 4.41}, "d_band_centre_of_the_bonded_atoms_when_clean_eV": -1.77, "largest_move_of_a_slab_atom_Å": 0.38, "poses_and_their_eV_above_it_on_the_structures_mesh": [["C to 1 Si (×2); C to 1 Ni (×3); N to 1 Si (×2)", 0.0], ["C to 1 Ni (×2); C to 1 Si (×2); N to 1 Si (×2); C to 2 Ni", 0.26], ["C to 1 Si (×5); C to 1 Ni; N to 2 Ni", 0.68], ["C to 1 Si (×5); N to 1 Ni (×2); C to 1 Ni", 0.74]], "structure_Å": "C1 0.00 0.00 1.78; H2 -0.66 0.87 1.85; H3 0.78 0.05 2.55; C4 -0.76 -1.30 1.85; C5 -0.08 -2.48 2.16; H6 -0.64 -3.40 2.30; H7 0.86 -2.39 2.70; N8 -2.08 -1.19 1.47; C9 -3.18 -2.03 1.82; C10 -4.35 -1.34 2.18; H11 -4.23 -0.36 2.64; H12 -5.23 -1.90 2.49; N13 -3.07 -3.36 1.59; C14 -3.90 -4.40 2.27; H15 -3.84 -4.18 3.36; C16 -5.40 -4.44 1.91; H17 -5.96 -3.68 2.48; H18 -5.80 -5.41 2.26; C19 -3.21 -5.73 1.98; H20 -3.85 -6.57 2.31; H21 -2.25 -5.79 2.52; Si(s) 0.82 -0.22 0.04; Ni(s) 0.81 -2.55 0.12; Si(s) -2.63 -0.42 -0.07; Ni(s) -4.88 -0.74 0.13; Si(s) -2.54 -4.02 0.00; Si(s) -6.04 -4.26 0.11; Ni(s) -2.68 -6.24 0.10"}, "run_times": ["a search for a fragment's poses with the learned potential PET-MAD (141 atoms): 1,154 s on 16 vCPUs (AMD EPYC).", "relaxations with a learned potential, and not DFT (141 atoms): 39 s on one shared H100.", "rev-vdW-DF2 relaxation of a slab, 5 runs (120 to 141 atoms): 116 to 250 s each on 16 vCPUs (AMD EPYC, Intel Xeon).", "rev-vdW-DF2 single point on a slab, with a search for lower electronic states, 3 runs (120 to 141 atoms): 88 to 534 s each on 16 vCPUs (AMD EPYC, Intel Xeon).", "r²SCAN+rVV10 single point on a slab, with a search for lower electronic states, 2 runs (120 to 141 atoms): 235 to 587 s each on 16 vCPUs (AMD EPYC, Intel Xeon).", "optB88-vdW single point on a slab, with a search for lower electronic states, 2 runs (120 to 141 atoms): 102 to 112 s each on 16 vCPUs (AMD EPYC, Intel Xeon).", "RPBE single point on a slab, with a search for lower electronic states, 2 runs (120 to 141 atoms): 81 to 125 s each on 16 vCPUs (AMD EPYC, Intel Xeon).", "rev-vdW-DF2 force constants of an adsorbate by finite differences in the DFT code, 4 runs (141 atoms): 1,225 to 1,802 s each on 16 vCPUs (Intel Xeon)."]}